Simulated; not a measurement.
{"formula": "CaP4", "space_group": "P2_1/c", "property": "spin–orbit splittings at the band edges", "method": {"name": "r²SCAN with spin–orbit coupling", "program": "dft", "known_error": "In our tests on 11 semiconductors with no atom heavier than tellurium, r²SCAN's split-off energies were typically 5% under the measured ones (in Carrier and Wei, arXiv:cond-mat/0403409), while its gaps are usually too narrow, and its spin splittings have had only one test against measurement (Sakano et al., arXiv:1205.3005)."}, "notes": ["The bands, and so the gap, were made self-consistent with spin–orbit coupling, with no atom moved.", "The crystal has an inversion, which with time reversal keeps every level twofold, so no band's spins are split.", "Coordinates of k are in the reciprocal axes of the conventional cell."], "structure": {"cell": {"a": 5.722, "b": 5.239, "c": 7.814, "beta": 98.23}, "sites": [["Ca", "2a", 0, 0, 0], ["P", "4e", 0.2876, 0.2052, 0.7595], ["P", "4e", 0.4043, 0.5961, 0.1016]], "relaxed_in": "r²SCAN", "starting_structure": "a calculated one from the Alexandria database"}, "values": {"r²SCAN_gap_without_the_coupling_eV": 0.59, "r²SCAN_gap_with_the_coupling_eV": 0.58, "valence_top_at": "zone-boundary point k = (0.5, 0, 0)", "conduction_bottom_at": "near k = (0.08, 0, −0.13)", "valence_spin_splitting_meV": 0, "valence_spin_splitting_coefficient_α_eV_Å": 0, "conduction_spin_splitting_meV": 0, "conduction_spin_splitting_coefficient_α_eV_Å": 0}, "ground_state": {"method": "r²SCAN", "program": "dft", "energy_above_hull_meV_per_atom": 12, "magnetic_order": "none"}, "notes_on_the_results": {"notes": ["Without the coupling, neither edge is a threefold level that lies clear of the other bands, so no split-off energy is given.", "The remaining notes are on the crystal's structure and ground state.", "At its size, the gap in r²SCAN is typically 20 to 40% too narrow, by our tests, and can be under half the real one."]}, "run_times": {"this_property": ["r²SCAN+SOC single point with band energies (10 atoms, 75 k-points, with a search for the band edges over many further k-points): 10 s on 16 vCPUs (AMD EPYC)."]}}